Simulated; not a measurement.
{"formula": "NbVNiPt", "space_group": "Pmmm", "property": "optical response and colour of a metal", "method": {"name": "r²SCAN", "program": "dft", "known_error": "In our tests on 21 metals, its reflectance near 633 nm missed the measured one by 4 percentage points in the median, but by 19 to 28 in copper, TiN and AuAl₂, and in an earlier test by 38 in VN."}, "notes": ["The spectrum is that of independent particles, without local fields or spin–orbit coupling. The free electrons' damping isn't calculated, but taken as 0.1 eV. The transitions between bands are smeared by 0.1 eV, and their lifetimes, which would smooth peaks and dips, are left out.", "A reflectance is a flat surface's at normal incidence, and the colour is that of its mirror reflection in daylight. They and ε are means over polarisations. The film is free-standing and has that mean ε, and the sunlight is AM1.5G. The sphere is far smaller than the wavelength, and a value for a range is a mean over photon energy. The dip is the lowest clear local minimum from 390 to 750 nm, and its place is only rough.", "The lowest plasmon is taken as the first energy at which ε₁ rises through zero with an ε₂ under 2, or under 5 if that zero is sharp. The strongest peak of energy loss can lie far higher. Over 8 eV ε₁ often grazes zero, so the plasmon can be many eV wide, and another zero could have counted. Its energy hasn't been tested against measurement."], "values": {"unscreened_plasma_energy_of_free_electrons_eV": 5.75, "least_unscreened_plasma_energy_over_polarisations_eV": 5.68, "polarisation_of_plasmon_and_onset": "none, as they are those of the mean ε", "lowest_plasmon_eV": 14.19, "interband_onset_eV": null, "reflectance_percent": {"450 nm": 55, "550 nm": 60, "633 nm": 67, "650 nm": 67}, "permittivity_at_633_nm": {"ε1": -12, "ε2": 30}, "dip_in_reflectance": {"wavelength_nm": 480, "reflectance_percent": 54}, "interband_ε2": {"0.5 eV": 49, "0.75 eV": 47, "1 eV": 48, "1.25 eV": 50, "1.5 eV": 38, "2 eV": 28, "3 eV": 20, "5 eV": 9.3}, "plasmonic_quality_−ε1/ε2_at_633_nm": 0.39, "colour_CIELAB": {"L*": 82, "a*": 4, "b*": 6, "C*": 7}, "sunlight_absorbed_by_an_opaque_piece_percent": 35, "daylight_through_a_10_nm_film_percent": 19, "width_of_hyperbolic_range_eV": 0.0, "absorption_of_a_small_sphere_in_water_um2_per_um3": {"400 to 700 nm": 12, "700 to 1350 nm": 3.5}, "mean_interband_ε2_from_800_to_2500_nm": 47}, "structure": {"cell": {"a": 3.682, "b": 3.846, "c": 3.954}, "sites": [["Nb", "1a", 0, 0, 0], ["V", "1f", 0.5, 0.5, 0], ["Ni", "1d", 0.5, 0, 0.5], ["Pt", "1g", 0, 0.5, 0.5]], "relaxed_in": "r²SCAN", "starting_structure": "a calculated one from the Alexandria database"}, "ground_state": {"method": "r²SCAN", "program": "dft", "energy_above_hull_meV_per_atom": 73, "magnetic_order": "none"}, "notes_on_the_results": {"notes": ["The free electrons' plasma energy is 5.75 eV (5.7 along a, 5.9 along b and 5.7 along c). The mean ε₁ first rises through zero at 2.61 eV, but with an ε₂ of 20 that is too damped to count as a plasmon. The lowest zero that is sharp, or has little loss, is the plasmon at 14.19 eV.", "The mean ε₂ of the transitions between bands is already over 1 at 0.3 eV, the lowest energy that is looked at, so no onset is given. A clear window, in which it stays under 1 just above the plasmon, is looked for only where the plasmon lies under 5 eV.", "At 633 nm, by axis, ε is −15 + 32i along a, −16 + 34i along b and −4.1 + 23i along c. Depending on the polarisation, it reflects 70% along a, 71% along b and 60% along c, a contrast of 11 points.", "The absorption of a small sphere of it in water has no strong, clear peak between 0.5 and 5 eV, but rises to 53 μm² per μm³ by 5 eV. The sphere's plasmon needs ε₁ near −3.5 and a small ε₂.", "From 2.17 eV to 2.91 eV, ε₁ is negative for one polarisation and positive for another, and that is the widest of several such stretches. But to count as hyperbolic it has to be larger in size than ε₂ in both, and no such range is 0.05 eV wide. Within that stretch it comes nearest at 2.48 eV, where ε is −5.8 + 19i along a, −4.4 + 19i along b and 5.5 + 19i along c."]}, "run_times": {"this_property": ["r²SCAN single point with independent-particle optics (4 atoms, 1,024 k-points, 71 bands, k·p interpolation between the k-points): 75 s on 4 vCPUs (Intel Xeon)."]}}